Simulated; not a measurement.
{"formula": "Y4Rh4Ga", "space_group": "C2/m", "property": "relaxed structure and formation energy", "method": {"name": "r²SCAN", "program": "dft", "known_error": "On alloys and other crystals with few anions or none in our tests, it missed measured formation enthalpies by 0.05 eV per atom and volumes by 1.5% on average. Its competing phases and elements may have used any of our builds. Put on one zero, their energies agreed within 0.13 meV per atom in nine of ten, but about one magnetic run in fifty ended in another state."}, "notes": ["A learned potential took the relaxation's first steps, and DFT finished it. No distortion of lower symmetry was looked for, except any that an order of spins or orbitals brings, so the crystal may be unstable against one.", "The hull is built from a list of measured and predicted phases of these elements, in the same method. Most of those were relaxed by a learned potential and then loosely by DFT, which in a few left the potential's cell as it was.", "In our tests the cohesive energies of 22 transition metals missed by 0.4 eV per atom on average, and a compound carries its elements' errors in proportion.", "The states at the Fermi level are averaged over about 0.1 eV.", "A label such as Y1 counts that element's sites, in the structure's order.", "The formation energy is relative to hcp Y (ferromagnetic in r²SCAN, unlike the real metal; the moments lower that metal by about 40 meV per Y atom), fcc Rh and α-Ga.", "Our list of phases has no other structure of this formula, so none was compared."], "values": {"formation_energy_eV_per_atom": -0.87, "energy_above_hull_meV_per_atom": 31, "cohesive_energy_eV_per_atom": 5.44, "band_gap_eV": 0.0, "states_at_fermi_level_per_eV_per_atom": 0.52, "unenhanced_sommerfeld_coefficient_mJ_per_K2_per_mol_of_atoms": 1.24, "density_g_per_cm3": 7.48, "volume_Å3_per_atom": 20.64, "magnetic_order": "none", "dimensions_of_bonding": 3, "is_polar": false, "nearest_neighbours_Å": {"Rh–Ga": 2.5, "Rh–Rh": 2.7, "Y–Rh": 2.84}, "neighbours": {"Y1": "7 Rh at 2.91 to 3.09 Å, 1 Ga at 3.44 Å and 6 Y at 3.50 to 3.65 Å", "Y2": "6 Rh at 2.84 to 3.01 Å, 3 Ga (2 at 3.24 and 1 at 3.44 Å) and 5 Y (1 at 3.50, 2 at 3.65 and 2 at 3.69 Å)", "Rh1": "2 Rh at 2.70 and 2.73 Å and 7 Y at 2.84 to 3.05 Å", "Rh2": "2 Ga at 2.50 Å, 2 Rh at 2.73 and 2.97 Å and 6 Y at 2.90 to 3.09 Å", "Ga": "4 Rh at 2.50 Å and 8 Y (4 at 3.24 and 4 at 3.44 Å) [distorted icosahedron]"}, "lowest_mixture_of_other_formulas": [{"formula": "Y2Rh2Ga", "space_group": "Immm", "share_of_atoms": 0.556, "formation_energy_eV_per_atom": -0.923, "structure_is_by_analogy": true}, {"formula": "YRh", "space_group": "Pm-3m", "share_of_atoms": 0.444, "formation_energy_eV_per_atom": -0.874, "structure_is_from": "the Materials Project"}], "energy_above_that_mixture_meV_per_atom": 31}, "structure": {"cell": {"a": 10.407, "b": 4.022, "c": 9.507, "beta": 111}, "sites": [["Y", "4i", 0.1043, 0, 0.3867], ["Y", "4i", 0.2461, 0, 0.8357], ["Rh", "4i", 0.3814, 0, 0.3797], ["Rh", "4i", 0.4577, 0, 0.1334], ["Ga", "2a", 0, 0, 0]], "relaxed_in": "r²SCAN", "before_relaxation": {"source": "a guess, made by putting other elements into another crystal's structure, and relaxing or resizing it with learned potentials", "space_group": "C2/m", "cell": {"a": 10.452, "b": 4.029, "c": 9.45, "beta": 111.09}, "sites": [["Y", "4i", 0.1036, 0, 0.3847], ["Y", "4i", 0.2473, 0, 0.8377], ["Rh", "4i", 0.3811, 0, 0.3817], ["Rh", "4i", 0.4586, 0, 0.1362], ["Ga", "2a", 0, 0, 0]]}}, "notes_on_the_results": {"notes": ["The relaxed crystal is itself among the listed phases, one built by analogy with a form of Y₄Co₄Ga.", "No lower state came from starting with parallel or opposed spins."]}, "run_times": {"relaxation_and_ground_state": ["The learned potential PET-MAD, first guess at the structure, which DFT may not use (9 atoms): 17 s on 4 vCPUs (Intel Xeon).", "r²SCAN single point, 4 runs (9 atoms): from 12 s (240 k-points, light settings) to 19 s (200 k-points, light settings) on 4 vCPUs (AMD EPYC), summing to 61 s.", "r²SCAN single point, 9 runs: from 9 s (9 atoms, 480 k-points) to 26 s (18 atoms, 120 k-points, spin-polarised, light settings) on 16 vCPUs (AMD EPYC), summing to 2.1 min.", "r²SCAN relaxation (9 atoms, 200 k-points, 6 steps): 9 s on 16 vCPUs (AMD EPYC).", "r²SCAN single point with band energies (9 atoms, 240 k-points, bands at 333 k-points): 19 s on 16 vCPUs (AMD EPYC).", "Together these used 47 vCPU-minutes."]}}